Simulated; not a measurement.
{"formula": "WMoTe2Se2", "space_group": "P-6m2", "property": "self-trapping of a carrier as a small polaron", "of": {"carrier": "electron"}, "method": {"name": "r²SCAN+rVV10 supercell at one k-point, searched from several distortions in PBEsol, with the carrier's self-interaction avoided by taking its energy from an orbital of the distorted, neutral cell and its forces from a run with a twentieth of it", "program": "VASP 6.6.1, with our DFT code for the permittivities", "known_error": "In 34 cases in oxides and halides, of which only three were free holes, it agreed with measurement on whether a carrier traps itself."}, "notes": ["A starting distortion around a single atom was calculated for W and Mo, and for no other element.", "The values leave out spin–orbit coupling.", "The remaining notes are on the crystal's structure and ground state.", "Without spin–orbit coupling, a narrow gap in r²SCAN+rVV10 of a compound of Sb, Te, Hg or Tl can be too wide as well as too narrow.", "With spin–orbit coupling a gap in r²SCAN+rVV10 is usually too narrow, so it needn't be nearer the real one than the gap without."], "values": {"trapping_energy_eV": 0.0}, "structure": {"cell": {"a": 3.412, "c": 13.708}, "sites": [["W", "1a", 0, 0, 0], ["Mo", "1d", "1/3", "2/3", 0.5], ["Te", "2g", 0, 0, 0.3655], ["Se", "2h", "1/3", "2/3", 0.1187]], "relaxed_in": "r²SCAN+rVV10", "starting_structure": "a calculated one from the Alexandria database"}, "ground_state": {"method": "r²SCAN+rVV10", "program": "our DFT code", "energy_above_hull_meV_per_atom": 35, "magnetic_order": "none"}, "notes_on_the_results": {"notes": ["The supercell has 54 atoms, and its images lie 10.2 Å apart. In that cell, at one mean-value k-point, away from Γ, VASP relaxed three starting distortions with PBEsol, in which none bound the electron, and then the likeliest of them with r²SCAN+rVV10. In r²SCAN+rVV10, at that k-point, the undistorted cell's lowest empty orbital is 95% on W and 5% on Se, counting only what lies within spheres about the atoms, which would miss much of it if it is s-like.", "No self-trapped electron was found. From the likeliest starting structure it spread too far to count as localised in both functionals, even when the forces that it exerts on the atoms were artificially increased. So the trapping energy is given as 0. A large polaron, wider than the cell, isn't ruled out."]}, "run_times": {"this_property": ["Our DFT code, r²SCAN single point, 2 runs (6 atoms): 8 s (98 k-points) and 11 s (363 k-points) on 4 vCPUs (AMD EPYC).", "Our DFT code, r²SCAN single point with band energies, 2 runs (6 atoms, 243 k-points): 10 s (bands at 18 k-points) and 21 s (bands at 98 k-points) on 4 vCPUs (AMD EPYC).", "Our DFT code, r²SCAN DFPT Γ-point phonons, permittivity and Born charges with their ground state (6 atoms, 363 k-points, further k-points of its own for the field's response): 38 s on 16 vCPUs (AMD EPYC)."]}}